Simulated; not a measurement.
{"formula": "WMoSe2S2", "space_group": "P-6m2", "property": "spin–orbit splittings at the band edges", "method": {"name": "r²SCAN with spin–orbit coupling", "program": "dft", "known_error": "In our tests on 11 semiconductors with no atom heavier than tellurium, r²SCAN's split-off energies were typically 5% under the measured ones (in Carrier and Wei, arXiv:cond-mat/0403409), while its gaps are usually too narrow, and its spin splittings have had only one test against measurement (Sakano et al., arXiv:1205.3005)."}, "notes": ["The bands, and so the gap, were made self-consistent with spin–orbit coupling, with no atom moved.", "The remaining notes are on the crystal's structure and ground state.", "With spin–orbit coupling a gap in r²SCAN+rVV10 is usually too narrow, so it needn't be nearer the real one than the gap without."], "caution": "The crystal's structure or ground state is in some doubt; see the notes after the results.", "values": {"r²SCAN_gap_without_the_coupling_eV": 0.58, "r²SCAN_gap_with_the_coupling_eV": 0.41, "valence_top_at": "K", "conduction_bottom_at": "K", "valence_spin_splitting_meV": 440, "conduction_spin_splitting_meV": 3}, "measured": ["Measured on MoW(SeS)2 (alloy, P63/mmc): optical gap 1.74 eV (nanostructure, UV-Vis absorbance)."], "structure": {"cell": {"a": 3.236, "c": 12.781}, "sites": [["W", "1a", 0, 0, 0], ["Mo", "1d", "1/3", "2/3", 0.5], ["Se", "2h", "1/3", "2/3", 0.1321], ["S", "2g", 0, 0, 0.3798]], "relaxed_in": "r²SCAN+rVV10", "starting_structure": "a calculated one from the Alexandria database"}, "ground_state": {"method": "r²SCAN+rVV10", "program": "dft", "energy_above_hull_meV_per_atom": 44, "magnetic_order": "none"}, "notes_on_the_results": {"notes": ["Without the coupling, neither edge is a threefold level that lies clear of the other bands, so no split-off energy is given.", "Spins at the valence edge: the band's two branches lie 445 meV apart, with their spins along [0 0 1]. The edge is a valley away from the k-points at which time reversal makes them meet, so it has no linear coefficient.", "Spins at the conduction edge: the band's two branches lie 2.8 meV apart. The edge is a valley away from the k-points at which time reversal makes them meet, so it has no linear coefficient.", "The remaining notes are on the crystal's structure and ground state.", "Another structure of this formula, one from the Materials Project in space group P3m1, lies 13 meV per atom below the crystal.", "At its size, the gap in r²SCAN+rVV10 is typically 20 to 40% too narrow, by our tests, and can be under half the real one."]}, "run_times": {"this_property": ["r²SCAN single point, 2 runs (6 atoms): 7 s (432 k-points) and 8 s (98 k-points) on 4 vCPUs (Intel Xeon).", "r²SCAN single point with band energies, 2 runs (6 atoms, 300 k-points): 12 s (bands at 13 k-points) and 21 s (bands at 124 k-points) on 4 vCPUs (Intel Xeon).", "r²SCAN+SOC single point with band energies (6 atoms, 243 k-points, with a search for the band edges over many further k-points): 18 s on 16 vCPUs (Intel Xeon).", "Together these used 8.0 vCPU-minutes."]}}